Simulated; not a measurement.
{"formula": "Sc5NiPd2", "space_group": "Pbam", "property": "orbital make-up of the electronic states", "method": {"name": "r²SCAN, with Löwdin's projections of the states", "program": "our DFT code", "known_error": "In our tests on 61 crystals, our DFT code and VASP agreed within 0.05 eV on a centre and 1 point on a share nine times in ten, but another choice of orbitals often changes a share by 10 to 60% of itself, and typically moves a centre by 0.1 eV, or by 0.3 for an early metal's d and 0.7 for a metal's p."}, "notes": ["Our DFT code projects the states on free atoms' orbitals, made orthogonal by Löwdin's method, and our own script averages over energy, so counts and shares are approximate.", "A shell's centre is the mean energy of the middle 80% of its filled states, over all its element's atoms, and its marks are the means around their 10% and 90% points. Its count includes its share of the bonds, so a formally empty shell has one too.", "Energies are from the Fermi level, and states are counted down to −12 eV, or −17 for Sc 3d. A shell may have gaps between its marks, so its centre is a mean and needn't be a level. Weight in a distant band can pull a mark far out, and the centre too.", "Densities of states are of both spins, and are converged to about 5%, except beside narrow peaks and in dips. Those at the Fermi level are averaged over about 0.1 eV, so beside a steep edge they take in its tail.", "The rest of the states lies in shells that aren't named, such as most elements' outer s, or in no orbital, as between the atoms. Most metals' empty p shells aren't projected on, so their neighbours' counts and shares take in part of that weight.", "The d shell of Sc is wide enough to take in part of the neighbours' states, so its weight in the filled states and at the Fermi level can be too high."], "values": {"filled_shells": {"Sc 3d": {"electrons_per_atom": 1.8, "centre_eV": -1.79, "lower_mark_eV": -3.9, "upper_mark_eV": -0.2}, "Ni 3d": {"electrons_per_atom": 8.9, "centre_eV": -2.37, "lower_mark_eV": -2.8, "upper_mark_eV": -1.8}, "Pd 4d": {"electrons_per_atom": 9.3, "centre_eV": -3.66, "lower_mark_eV": -4.2, "upper_mark_eV": -2.8}}, "states_at_the_fermi_level_per_eV_per_atom": 0.83, "mean_states_per_eV_per_atom_in_ranges_from_the_fermi_level": {"−1.5 to 0 eV": 0.6, "−0.3 to 0 eV": 0.77, "0 to 0.3 eV": 0.94, "0 to 1.5 eV": 1.2}, "shares_at_the_fermi_level_percent": {"Sc 3d": 66, "Ni 3d": 5, "Pd 4d": 5, "the rest": 25}, "states_at_the_fermi_level_per_eV_per_atom_of_its_element": {"Sc 3d": 0.87, "Ni 3d": 0.32, "Pd 4d": 0.16}}, "structure": {"cell": {"a": 6.196, "b": 10.843, "c": 4.55}, "sites": [["Sc", "2a", 0, 0, 0], ["Sc", "4g", 0.1499, 0.2882, 0], ["Sc", "4h", 0.1731, 0.5979, 0.5], ["Ni", "2c", 0, 0.5, 0], ["Pd", "4h", 0.0991, 0.8559, 0.5]], "relaxed_in": "r²SCAN", "starting_structure": "a calculated one from the Alexandria database"}, "ground_state": {"method": "r²SCAN", "program": "our DFT code", "energy_above_hull_meV_per_atom": 50, "magnetic_order": "none"}, "notes_on_the_results": {"notes": ["Within 1.5 eV of the Fermi level the density of states, per eV and atom and averaged over about 0.1 eV, is highest (1.79) at +1.00 eV. Within 1.5 eV of the Fermi level it is lowest (0.37) at −1.30 eV."]}, "run_times": {"this_property": ["Our DFT code, r²SCAN single point with density of states (16 atoms, 192 k-points, 990-point k-mesh for the density of states): 1.7 min on 16 vCPUs (Intel Xeon)."]}}